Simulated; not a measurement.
{"series": "Loss of OEt from MO(OEt)3 as a radical, in the gas", "what_changes": "the central atom, M", "about": "These values are gathered from the members' own records, and the series may have further members that aren't given here. A pair of members is compared in the methods that have both. The methods disagree on it if two put it in opposite orders, each by more than any stated margin, and it's otherwise too close to tell if one is within that margin. Signs are counted likewise. A percentage is null where the mean size is within the margin. Agreement between methods doesn't show that they're right.", "quantities": [{"quantity": "the reaction's enthalpy at 298 K, in kJ/mol", "methods_and_checks": ["Single points, in Gaussian bases, on PBE0-D3(BJ) structures, with shared vibrational and spin–orbit terms. CCSD(T) is in a triple-zeta basis, with MP2's correction to quadruple zeta. A member may never have been made. The check that follows covers only the members that are marked as within it. On 30 measured transition metals' bond enthalpies (nearly all to F, Cl or methyl, and none of them to Zr or Hf), ωB97M-V is off by a mean of 18 kJ/mol (4.8%), and passes the marks that were set beforehand."], "members": [{"member": "VO(OEt)3", "note": "ωB97M-V's reaction energy is 42 kJ/mol below CCSD(T)'s 388 (both electronic), so the main value is unsure.", "ωB97M-V": 330.7, "PBE0-D3(BJ)": 334.2, "r²SCAN-D4": 367.0, "ωB97M(2)": 378.1, "CCSD(T)": 372.3}, {"member": "NbO(OEt)3", "ωB97M-V": 439.6, "PBE0-D3(BJ)": 430.3, "r²SCAN-D4": 432.2, "ωB97M(2)": 448.6, "CCSD(T)": 452.7}, {"member": "TaO(OEt)3", "ωB97M-V": 471.1, "PBE0-D3(BJ)": 458.0, "r²SCAN-D4": 457.8, "ωB97M(2)": 478.7, "CCSD(T)": 485.3}], "agreement": {"margin": 4.0, "all methods": {"on_each_member's_sign": {"agree": 3, "disagree": 0}, "on_each_pair's_order": {"agree": 3, "disagree": 0}}, "PBE0-D3(BJ) against ωB97M-V": {"on_each_member's_sign": {"agree": 3, "disagree": 0}, "on_each_pair's_order": {"agree": 3, "disagree": 0}, "mean_difference": -6.3, "mean_absolute_difference_as_percent_of_the_mean_size": 2.1, "mean_absolute_difference_in_changes_between_members_as_percent_of_their_mean_size": 11.8}, "r²SCAN-D4 against ωB97M-V": {"on_each_member's_sign": {"agree": 3, "disagree": 0}, "on_each_pair's_order": {"agree": 3, "disagree": 0}, "mean_difference": 5.2, "mean_absolute_difference_as_percent_of_the_mean_size": 4.6, "mean_absolute_difference_in_changes_between_members_as_percent_of_their_mean_size": 35.3}, "ωB97M(2) against ωB97M-V": {"on_each_member's_sign": {"agree": 3, "disagree": 0}, "on_each_pair's_order": {"agree": 3, "disagree": 0}, "mean_difference": 21.3, "mean_absolute_difference_as_percent_of_the_mean_size": 5.2, "mean_absolute_difference_in_changes_between_members_as_percent_of_their_mean_size": 28.3}, "CCSD(T) against ωB97M-V": {"on_each_member's_sign": {"agree": 3, "disagree": 0}, "on_each_pair's_order": {"agree": 3, "disagree": 0}, "mean_difference": 23.0, "mean_absolute_difference_as_percent_of_the_mean_size": 5.6, "mean_absolute_difference_in_changes_between_members_as_percent_of_their_mean_size": 20.3}}}, {"quantity": "the length of the bond that breaks, in Å", "methods_and_checks": ["Relaxed in PBE0-D3(BJ), in the DFT code. On 33 measured gas-phase bond lengths, PBE0-D3(BJ) is off by a mean of 0.009 Å (0.5%), and passes the marks that were set beforehand."], "members": [{"member": "VO(OEt)3", "PBE0-D3(BJ)": 1.756}, {"member": "NbO(OEt)3", "PBE0-D3(BJ)": 1.891}, {"member": "TaO(OEt)3", "PBE0-D3(BJ)": 1.888}]}]}